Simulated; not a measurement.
{"formula": "MnPt5Ga", "space_group": "P4/mmm", "property": "electric field gradients and quadrupole couplings", "method": {"name": "r²SCAN", "program": "dft", "known_error": "These runs use the DFT code's usual PAW data, as the ground state did."}, "notes": ["The gradients are for atoms at rest. Vzz is the tensor's principal value of largest size. A coupling is the size of eQVzz/h, for the isotope's tabulated quadrupole moment Q (Stone, IAEA, INDC(NDS)-0833, 2021). A site's number counts its element's sites in the structure's order.", "Spin–orbit coupling is left out, which can move the gradients at and beside Pt. In our tests it moved some heavy elements' by next to nothing, and Bi's in Bi₂Se₃ by over half.", "The gradients are those of the magnetic state, whose order, uneven filling of the orbitals or slight distortion can give a site a gradient or an asymmetry that the structure's symmetry forbids. Where it makes a site's atoms differ, the largest is given. An NQR line leaves out the hyperfine field of that order, which would split it.", "The remaining notes are on the crystal's structure and ground state.", "r²SCAN can give a metal moments that are too large, or that the real one lacks, and can choose the wrong order."], "caution": "Some of these results are doubtful; see the notes after them.", "structure": {"cell": {"a": 3.903, "c": 7.225}, "sites": [["Mn", "1a", 0, 0, 0], ["Pt", "1c", 0.5, 0.5, 0], ["Pt", "4i", 0, 0.5, 0.2735], ["Ga", "1d", 0.5, 0.5, 0.5]], "relaxed_in": "r²SCAN", "starting_structure": "a calculated one from the Alexandria database"}, "values": {"sites": {"Mn": {"Vzz_1e21_V_per_m2": -0.53, "asymmetry": 0.0, "isotope": "55Mn", "quadrupole_coupling_size_MHz": 4.24, "highest_NQR_line_MHz": 1.27}, "Pt1": {"Vzz_1e21_V_per_m2": -7.47, "asymmetry": 0.0, "Vzz_axis": "along c"}, "Pt2": {"Vzz_1e21_V_per_m2": -7.09, "asymmetry": 0.11, "Vzz_axis": "at right angles to c"}, "Ga": {"Vzz_1e21_V_per_m2": -1.08, "asymmetry": 0.0, "isotope": "69Ga", "quadrupole_coupling_size_MHz": 4.45, "highest_NQR_line_MHz": 2.22}}}, "ground_state": {"method": "r²SCAN", "program": "dft", "energy_above_hull_meV_per_atom": 70, "magnetic_order": "ferromagnetic"}, "notes_on_the_results": {"notes": ["By Löwdin's projections in the DFT code, Pt1's d orbitals hold 9.06 electrons, and dxy + dx²−y² − (dxz + dyz)/2 − dz² is +0.09, with z along the axis of Vzz; Pt2's d orbitals hold 9.03 electrons, and dxy + dx²−y² − (dxz + dyz)/2 − dz² is +0.12, with z along the axis of Vzz. These counts move charge from anions to cations, so they compare only between sites with like neighbours, and to about 0.03 electron. A positive imbalance makes Vzz more positive, but uneven p orbitals, which aren't counted, often outweigh it.", "The gradient at Pt1 and Pt2 is what is left of large parts that cancel.", "At Mn and Ga, a coarser mesh of k-points may change the gradient by up to a quarter, or by 0.04 × 10²¹ V/m² where it is small.", "We haven't compared a gradient at Pt1 and Pt2 with measurement, so the known error doesn't cover it."]}, "run_times": {"this_property": ["r²SCAN single point with electric field gradients (7 atoms, 3,584 k-points, spin-polarised): 55 s on 16 vCPUs (Intel Xeon).", "r²SCAN single point with electric field gradients on a coarser k-mesh as a check (7 atoms, 1,690 k-points, spin-polarised): 1.9 min on 4 vCPUs (Intel Xeon).", "r²SCAN single point (7 atoms, 784 k-points, spin-polarised): 90 s on 4 vCPUs (Intel Xeon).", "Together these used 28 vCPU-minutes."]}}